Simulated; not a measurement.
{"formula": "AgSc(SeO4)2", "space_group": "C2/m", "property": "elastic stiffness", "method": {"name": "r²SCAN, from the stresses under strains of about 1% with the atoms relaxed, at 0 K", "program": "dft", "known_error": "In our tests of r²SCAN on semiconductors and insulators without moments, the bulk modulus was typically 6% from the measured one (167 crystals), and the shear modulus 4%, mostly too high (57)."}, "notes": ["The constants are the independent ones, in Voigt's notation, with x along a and y in the plane of a and b.", "The first three moduli are a polycrystal's, as Hill's means of Reuss's and Voigt's bounds, and they give the sound speeds and the Debye temperature. The hydrostatic bulk modulus is a single crystal's, in the limit of zero pressure. The minimum conductivity is Cahill's estimate of what vibrations alone would carry in the same solid fully disordered, at high temperature, and isn't the crystal's.", "An elastically stable crystal can still have unstable vibrations.", "The remaining notes are on the crystal's structure and ground state.", "r²SCAN puts Cu's and Ag's filled d levels too high, so such a compound's gap is typically 0.8 to 1.5 eV too narrow, and can close."], "caution": "Some of these results are doubtful; see the notes after them.", "structure": {"cell": {"a": 8.59, "b": 5.611, "c": 7.308, "beta": 91.4}, "sites": [["Ag", "2a", 0, 0, 0], ["Sc", "2c", 0, 0, 0.5], ["Se", "4i", 0.3531, 0, 0.2694], ["O", "4i", 0.233, 0, 0.4414], ["O", "4i", 0.2693, 0, 0.0695], ["O", "8j", 0.0337, 0.2614, 0.7061]], "relaxed_in": "r²SCAN", "starting_structure": "a calculated one, made by putting other elements into a structure from the Materials Project or the Crystallography Open Database and relaxing it with the learned potential PET-OMat"}, "values": {"bulk_modulus_GPa": 37.5, "shear_modulus_GPa": 20.1, "young_modulus_GPa": 51.1, "poisson_ratio": 0.27, "elastically_stable": true, "elastic_constants_GPa": {"C11": 65.1, "C12": 41.1, "C13": 23.6, "C22": 141, "C23": 39.5, "C33": 44.7, "C44": 23.7, "C55": 17.7, "C66": 25.9, "C15": 18.5, "C25": 18.5, "C35": 13.9, "C46": 9.0}, "density_g_per_cm3": 4.14, "hydrostatic_bulk_modulus_GPa": 23.9, "bulk_modulus_bounds_GPa": [23.9, 51.1], "shear_modulus_bounds_GPa": [16.9, 23.3], "universal_anisotropy_index": 3.0, "bulk_over_shear_modulus": 1.87, "young_moduli_along_x_y_z_GPa": [41.1, 98.3, 28.2], "linear_compressibilities_along_x_y_z_per_TPa": [16.9, 0.07, 25.0], "longitudinal_sound_speed_km_per_s": 3.94, "transverse_sound_speed_km_per_s": 2.2, "mean_sound_speed_km_per_s": 2.45, "debye_temperature_K": 298, "minimum_lattice_thermal_conductivity_W_per_m_K": 0.77}, "ground_state": {"method": "r²SCAN", "program": "dft", "energy_above_hull_meV_per_atom": 12, "magnetic_order": "none"}, "notes_on_the_results": {"notes": ["The crystal is so anisotropic that its polycrystal's moduli are only a rough guide."]}, "run_times": {"this_property": ["r²SCAN relaxation in a fixed cell for the elastic constants, 9 runs (12 atoms, 100 k-points): from 5 s (1 step) to 17 s (6 steps) on 16 vCPUs (AMD EPYC), summing to 1.9 min."]}}